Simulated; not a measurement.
{"formula": "FrSc5Se8", "space_group": "C2/m", "property": "electric field gradients and quadrupole couplings", "method": {"name": "r²SCAN+rVV10", "program": "dft", "known_error": "In our tests on 74 crystals, 83 quadrupole couplings of various elements lay typically 10% from the measured ones, and within 25% four times in five, though small ones can be far off."}, "notes": ["The gradients are for atoms at rest. Vzz is the tensor's principal value of largest size. A coupling is the size of eQVzz/h, for the isotope's tabulated quadrupole moment Q (Stone, IAEA, INDC(NDS)-0833, 2021). A site's number counts its element's sites in the structure's order.", "We haven't compared a gradient at Fr with measurement, so the known error doesn't cover it.", "The values leave out spin–orbit coupling.", "The remaining notes are on the crystal's structure and ground state.", "Nearly all the compounds of Fr from which the hull is built are copies of like elements' compounds, so a missing competing phase is likelier than usual.", "The gap in r²SCAN+rVV10 is typically 20 to 30% too narrow, by our tests.", "With spin–orbit coupling a gap in r²SCAN+rVV10 is usually too narrow, so it needn't be nearer the real one than the gap without."], "caution": "Some of these results are doubtful; see the notes after them.", "values": {"sites": {"Fr": {"Vzz_1e21_V_per_m2": 20.5, "asymmetry": 0.45}, "Sc1": {"Vzz_1e21_V_per_m2": -0.91, "asymmetry": 0.9, "Vzz_axis": "at 12° to its shortest bond (to Se)", "isotope": "45Sc", "quadrupole_coupling_size_MHz": 4.83, "highest_NQR_line_MHz": 0.944}, "Sc2": {"Vzz_1e21_V_per_m2": 0.46, "asymmetry": 0.42, "Vzz_axis": "at 49° to its shortest bond (to Se)", "isotope": "45Sc", "quadrupole_coupling_size_MHz": 2.47, "highest_NQR_line_MHz": 0.52}, "Sc3": {"Vzz_1e21_V_per_m2": -0.66, "asymmetry": 0.51, "Vzz_axis": "towards a neighbouring Se", "isotope": "45Sc", "quadrupole_coupling_size_MHz": 3.51, "highest_NQR_line_MHz": 0.732}, "Se1": {"Vzz_1e21_V_per_m2": 3.89, "asymmetry": 0.76}, "Se2": {"Vzz_1e21_V_per_m2": -5.69, "asymmetry": 0.85}, "Se3": {"Vzz_1e21_V_per_m2": 0.65, "asymmetry": 0.05}, "Se4": {"Vzz_1e21_V_per_m2": 1.64, "asymmetry": 0.08}}}, "structure": {"cell": {"a": 19.896, "b": 3.882, "c": 9.654, "beta": 103.9}, "sites": [["Fr", "2a", 0, 0, 0], ["Sc", "2d", 0, 0.5, 0.5], ["Sc", "4i", 0.1574, 0, 0.4723], ["Sc", "4i", 0.2045, 0, 0.8439], ["Se", "4i", 0.0761, 0, 0.6583], ["Se", "4i", 0.2641, 0, 0.3429], ["Se", "4i", 0.3323, 0, 0.005], ["Se", "4i", 0.4133, 0, 0.6766]], "relaxed_in": "r²SCAN+rVV10", "starting_structure": "a guess, made by putting other elements into another crystal's structure, with its cell estimated from like compounds, by learned potentials and a fit to DFT's volumes"}, "ground_state": {"method": "r²SCAN+rVV10", "program": "dft", "energy_above_hull_meV_per_atom": 0, "magnetic_order": "none"}, "notes_on_the_results": {"notes": ["Where the asymmetry is near 1, Vzz's sign and axis say little."]}, "run_times": {"this_property": ["r²SCAN+rVV10 single point with electric field gradients (14 atoms, 120 k-points): 11 s on 16 vCPUs (AMD EPYC)."]}}